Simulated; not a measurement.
{"formula": "Ag2MgGaF7", "space_group": "Imma", "property": "Seebeck coefficient against doping and temperature", "of": {"carriers": "holes"}, "method": {"name": "Boltzmann equation at a constant relaxation time, on r²SCAN's bands with spin–orbit coupling", "program": "The DFT code and BoltzTraP2 26.3.1", "known_error": "In our only tests with gaps over 1 eV in r²SCAN, on three oxides and TiCoSb, whose gaps reach 2.2 eV, it fell short of all 14 measured coefficients, typically by a third."}, "notes": ["BoltzTraP2 interpolated the bands from 89 k-points that symmetry leaves distinct, and misses further points near the edges by about 1 meV.", "Each mass is that of one parabolic band with as many holes and the same conductivity or Seebeck coefficient.", "The values without an axis are for grains of all orientations side by side.", "While one sign of carrier conducts, the coefficient depends on how the relaxation time changes with energy, and not on its length. The second set of values has scattering in proportion to the density of states, which in doped crystals missed measurements by more, nearly always falling short, and sometimes had the wrong sign.", "Doping only moves the Fermi level in the static crystal's bands, which is crude at 10²¹ per cm³. Phonon drag and polarons are left out, and whether the crystal can be so doped or so heated isn't calculated.", "The remaining notes are on the crystal's structure and ground state.", "r²SCAN puts Cu's and Ag's filled d levels too high, so such a compound's gap is typically 1 to 2 eV too narrow, and can close."], "caution": "Some of these results are doubtful; see the notes after them.", "structure": {"cell": {"a": 7.255, "b": 10.188, "c": 7.671}, "sites": [["Ag", "4a", 0, 0, 0], ["Ag", "4c", 0.25, 0.25, 0.25], ["Mg", "4d", 0.25, 0.25, 0.75], ["Ga", "4b", 0, 0, 0.5], ["F", "4e", 0, 0.25, 0.8454], ["F", "8h", 0, 0.0919, 0.2831], ["F", "16j", 0.1882, 0.1141, 0.5744]], "relaxed_in": "r²SCAN", "starting_structure": "a calculated one from the Materials Cloud three-dimensional crystals database, as copied in the data set Massive Atomic Diversity"}, "values": {"net_doping_per_cm3": [1e+18, 1e+19, 1e+20, 1e+21], "seebeck_coefficient_microvolt_per_K": {"300 K": [828, 630, 432, 235], "600 K": [858, 659, 460, 260], "900 K": [875, 677, 478, 278]}, "seebeck_coefficient_with_scattering_by_density_of_states_microvolt_per_K": {"300 K": [844, 646, 448, 258], "600 K": [884, 686, 488, 288], "900 K": [903, 704, 506, 306]}, "seebeck_coefficient_by_axis_microvolt_per_K": {"a": {"300 K": [850, 652, 454, 258], "600 K": [880, 682, 483, 283], "900 K": [904, 706, 507, 308]}, "b": {"300 K": [803, 604, 406, 206], "600 K": [831, 633, 434, 233], "900 K": [844, 646, 447, 246]}, "c": {"300 K": [851, 653, 455, 257], "600 K": [858, 660, 461, 258], "900 K": [856, 657, 458, 255]}}, "conductivity_over_relaxation_time_1e18_per_ohm_m_s": {"300 K": [0.00059, 0.0059, 0.058, 0.55], "600 K": [0.00042, 0.0042, 0.042, 0.41], "900 K": [0.00035, 0.0035, 0.035, 0.34]}, "conductivity_over_relaxation_time_by_axis_1e18_per_ohm_m_s": {"a": {"300 K": [0.00063, 0.0063, 0.063, 0.61], "600 K": [0.00054, 0.0054, 0.054, 0.53], "900 K": [0.00051, 0.0051, 0.051, 0.5]}, "b": {"300 K": [0.00081, 0.0081, 0.08, 0.72], "600 K": [0.00047, 0.0047, 0.047, 0.44], "900 K": [0.00034, 0.0034, 0.034, 0.32]}, "c": {"300 K": [0.00031, 0.0031, 0.031, 0.3], "600 K": [0.00025, 0.0025, 0.025, 0.25], "900 K": [0.0002, 0.002, 0.02, 0.19]}}, "fermi_level_below_the_valence_band_top_eV": {"300 K": [-0.21, -0.15, -0.09, -0.02], "600 K": [-0.45, -0.33, -0.21, -0.08], "900 K": [-0.69, -0.51, -0.34, -0.15]}, "conductivity_mass_in_electron_masses": {"300 K": [48, 48, 48, 52], "600 K": [67, 67, 67, 69], "900 K": [81, 81, 81, 83]}, "seebeck_mass_in_electron_masses": {"300 K": [13, 13, 13, 13], "600 K": [8.4, 8.4, 8.3, 7.9], "900 K": [6.4, 6.4, 6.4, 6.1]}, "highest_power_factor_over_relaxation_time_1e10_W_per_m_K2_s": {"300 K": 3.0, "600 K": 2.8, "900 K": 2.6}, "doping_at_that_power_factor_per_cm3": {"300 K": 1e+21, "600 K": 1e+21, "900 K": 1e+21}, "seebeck_coefficient_at_that_power_factor_microvolt_per_K": {"300 K": 235, "600 K": 260, "900 K": 278}, "gap_of_these_bands_eV": 2.15}, "ground_state": {"method": "r²SCAN", "program": "dft", "energy_above_hull_meV_per_atom": 0, "magnetic_order": "none"}, "notes_on_the_results": {"notes": ["The holes are so heavy that they may hop rather than move in bands, which the calculation assumes.", "The bands have a gap of 2.15 eV, against a gap of 2.21 eV without spin–orbit coupling.", "Within 0.3 eV of their top, the valence bands have maxima at the zone-boundary point k = (0.5, 0, 0.5) (one valley) and at Γ (one valley, 0.22 eV lower). Here k is in the reciprocal axes of the conventional cell. Valleys with a barrier of under 15 meV between them count as one.", "The highest power factor is sought among the dopings of 10¹⁷ to 10²¹ per cm³ that give the coefficient the carriers' own sign, and leave the Fermi level within 0.5 eV of the gap. At 300, 600 and 900 K it is still rising at one of those limits."]}, "run_times": {"this_property": ["r²SCAN+SOC single point with band energies, 3 runs (22 atoms, 45 k-points): from 22 s (bands at 27 k-points) to 37 s (bands at 71 k-points) on 16 vCPUs (AMD EPYC), summing to 85 s.", "BoltzTraP2, band interpolation and Boltzmann transport (22 atoms, 17 bands, 89 irreducible k-points): 6 s on 4 vCPUs (AMD EPYC).", "BoltzTraP2, band interpolation and search for valleys (22 atoms, 17 bands, 89 irreducible k-points): 3 s on 4 vCPUs (AMD EPYC).", "Together these used 23 vCPU-minutes."]}}